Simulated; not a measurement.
{"material": "amorphous Al₇₁Nb₂₉ oxide", "nominal_atomic_percent": {"Al": 25.45, "Nb": 10.39, "O": 64.16}, "how_its_cells_were_made": "The learned potential PET-MAD-S 1.6 cooled 6 melts of about 100 atoms (starting temperature 3200 to 3800 K) at 70 to 85 K/ps, with its pressure corrected to DFT's, to 45% of their starting temperature, and then to 300 K in a few ps. VASP, in r²SCAN+rVV10 without spin, then relaxed each glass's atoms and volume at 0 K. Springs kept the hot anions from pairing. So fast a quench leaves more disorder than a real glass has, and the composition may really crystallise or unmix.", "cell": "Number 2 of 6. One cell's values scatter about the glass's.", "atoms_in_the_cell": {"Al": 25, "Nb": 11, "O": 65}, "structure": {"method": "A learned potential's quench, last relaxed in r²SCAN+rVV10 by our DFT code.", "cubic_cell_side_angstrom": 10.433, "positions_angstrom": {"Al": [[2.1, 1.93, 0.6], [1.99, 5.21, 4.86], [9.01, 9.02, 3.93], [4.42, 4.53, 7.19], [5.27, 1.81, 3.7], [4.45, 2.28, 8.89], [5.95, 0.89, 6.89], [8.38, 10.35, 1.2], [4.2, 10.17, 1.69], [1.29, 8.58, 4.93], [9.7, 7.47, 6.83], [10.23, 7.9, 1.34], [2.69, 4.98, 10.15], [5.83, 9.9, 9.87], [7.29, 4.12, 2.89], [7.87, 8.01, 9.37], [1.67, 3.64, 7.79], [0.88, 10.26, 2.29], [7.72, 0.89, 4.38], [7.21, 5.36, 6.76], [6.33, 2.18, 1.11], [2.94, 10.17, 9.24], [7.18, 8.65, 6.36], [1.35, 8.51, 8.14], [4.55, 9.45, 4.84]], "Nb": [[9.51, 2.97, 1.01], [5.74, 6.19, 4.41], [9.79, 5.67, 9.18], [0.08, 2.81, 4.2], [3.65, 4.09, 2.64], [9.68, 6.04, 3.63], [4.2, 7.43, 8.92], [3.09, 1.95, 5.9], [2.86, 7.35, 2.72], [6.49, 4.78, 9.91], [8.68, 2.82, 7.31]], "O": [[2.64, 3.59, 0.91], [3.15, 5.76, 1.64], [7.85, 3.87, 6.08], [3.16, 8.8, 7.98], [5.7, 9.55, 6.34], [4.68, 2.56, 2.05], [0.66, 8.74, 6.53], [0.11, 4.71, 4.91], [5.29, 0.61, 8.57], [6.14, 4.71, 8.03], [8.89, 5.85, 7.41], [4.03, 2.9, 4.39], [2.6, 4.36, 6.34], [3.62, 5.85, 4.1], [6.21, 1.35, 5.17], [10.02, 9.75, 1.19], [0.07, 3.13, 7.09], [8.08, 9.71, 5.26], [8.13, 10.34, 2.94], [8.39, 8.4, 7.69], [6.02, 8.22, 9.0], [1.93, 4.01, 3.48], [8.53, 3.78, 8.96], [5.55, 4.84, 2.9], [7.72, 6.21, 9.67], [8.99, 7.78, 2.66], [1.27, 6.82, 4.35], [2.69, 6.73, 9.79], [0.44, 2.21, 0.03], [3.48, 3.98, 8.76], [0.49, 6.94, 8.08], [1.27, 9.75, 9.32], [1.47, 1.79, 4.86], [6.85, 6.92, 6.02], [7.32, 3.94, 1.11], [9.8, 4.71, 0.43], [6.92, 2.34, 3.05], [4.21, 6.33, 7.5], [9.2, 3.93, 2.88], [9.09, 1.9, 4.94], [5.07, 5.85, 10.23], [8.13, 1.62, 0.71], [7.64, 5.66, 3.77], [0.31, 9.64, 3.89], [2.97, 8.64, 4.41], [2.43, 0.54, 1.72], [5.44, 7.97, 4.21], [2.23, 1.97, 7.52], [4.16, 8.38, 2.06], [3.18, 1.41, 9.78], [4.76, 2.57, 7.09], [7.65, 1.28, 7.44], [1.47, 8.4, 1.93], [5.46, 4.9, 5.72], [0.22, 6.18, 2.11], [0.13, 1.84, 2.49], [9.37, 7.45, 5.06], [5.72, 2.91, 9.98], [7.57, 9.44, 10.38], [4.69, 0.15, 3.39], [4.11, 9.38, 10.32], [9.64, 7.41, 10.17], [5.71, 0.48, 0.96], [3.61, 0.26, 5.83], [1.11, 4.68, 9.12]]}}, "density": {"method": "The volume that VASP's r²SCAN+rVV10 gave after the learned potential's quench.", "known_error": "It was 4% from the measured density (root mean square) in 45 oxide glasses and dense films.", "g_per_cm3": 4.0}, "thermal_conductivity": {"method": "Calculated by the harmonic theory of Allen and Feldman, in r²SCAN+rVV10 without spin, by our plane-wave PAW DFT code. That relaxed the cell's atoms again at its volume, to 0.003 eV/Å, and found its force constants by perturbation theory, at 500 eV and Γ. They were interpolated to 4×4×4 wavevectors, with the long-ranged forces of the Born charges. A mode's diffusivity sums its couplings to the others by the heat flux, and we gave that sum's delta function a Gaussian's standard deviation of 1.4 meV, which is four spacings of the lower half of the modes. The modes have Bose–Einstein statistics, and the structure is frozen at every temperature. Anharmonicity, the long free paths of sound waves, any electrons' heat and a film's interfaces are left out.", "known_error": "It usually reads low, and it failed its check on films. For about 55 bulk oxide glasses at room temperature, it gave a median 0.8 of the measured value, and 0.65 to 1.1 for eight in ten. About a quarter of those were measured as diffusivities, which we multiplied by our own heat capacities. For 19 oxide and nitride films the median was 0.8 too, but that range was 0.5 to 1.6, and it predicted the changes between one laboratory's films no better than assuming none. In–Zn and In–Ga–Zn oxides read 0.45 to 0.75, and no oxide of Hf or Zr could be checked. Other temperatures are nearly unchecked, and the cold values can be much lower still, as Si₃N₄'s was at 100 K.", "at_300_k_w_per_m_k": 1.15, "along_x_y_and_z_at_300_k_w_per_m_k": [1.23, 1.11, 1.09], "by_temperature_w_per_m_k": {"100 K": 0.457, "150 K": 0.704, "200 K": 0.897, "250 K": 1.04, "300 K": 1.15, "400 K": 1.29, "500 K": 1.37, "600 K": 1.42}}, "dielectric_response": {"method": "Perturbation theory in r²SCAN+rVV10 by our DFT code, on a shifted 2×2×2 mesh, with the ions' part from the harmonic modes at Γ. One soft mode can dominate that part in a cell.", "known_error": "These weren't themselves checked against measurements. In 356 oxide cells both constants were a median 2% above those of a method in VASP, whose static constant erred by about 25% against measured oxides. That one was 1.6 to 1.8 times too high for five of nine films with much La or Zr, and only 0.4 to 0.6 of the four highest measured constants, those of Nb₂O₅, SrTa₂O₆, LaLuO₃ and a bismuth borate.", "electronic_dielectric_constant": 3.64, "static_dielectric_constant": 15.2, "mean_born_charges_e": {"Al": 3.05, "Nb": 5.18, "O": -2.05}}, "run_times": ["r²SCAN+rVV10 relaxation, perturbation theory with a field and Allen–Feldman sums in our DFT code (101 atoms): 411 s on 16 vCPUs (AMD EPYC)."]}